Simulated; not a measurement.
{"film": "amorphous Ga₂O₃", "defect": "an oxygen vacancy", "method": "Plane-wave PAW DFT in VASP 6.6.1, with the potentials In_d, Ga_d_GW, Zn, O and H, at 450 eV, in a periodic amorphous cell of about 72 metal atoms, made self-consistent at the one k-point (¼, ¼, ¼). Each run begins with a rough one in PBEsol, which in a charged cell gives a BRMIX warning, as it starts from neutral atoms. Every run is a single point at a structure that r²SCAN relaxed in our DFT code, in a cell that a learned potential had quenched. A defect's structure is a minimum from a search about one site. It needn't be the lowest there, nor its charge the stable one. The cell has one defect for about 100 O, and a uniform background cancels any charge. Its O are matched to the perfect film's by the least movement, which also names any vacant site, and a distance from the defect is from the nearest of that site and its H. r²SCAN and LAK are meta-GGAs, and HSE06 is a screened hybrid. A hyperfine coupling, as ESR or ENDOR sees it, is between the cell's one unpaired electron and a nucleus, with the atoms at rest, scalar relativity and no spin–orbit coupling. It has an isotropic (Fermi contact) part and a dipolar one, and its principal values include both. The core's polarisation is included for O, and left out for the metals. The nuclear g-factors are 5.586 for ¹H, −0.758 for ¹⁷O, 1.231 for ¹¹⁵In, 1.344 for ⁶⁹Ga and 0.350 for ⁶⁷Zn, from PySCF's table. An atom's spin is that within its own sphere, so the atoms' spins add up to less than one, and H's small sphere holds only about 37% of a neutral H atom's. The spread is the share of the atoms over which the spin lies, by the participation ratio of their spins' sizes. The pattern's standard deviation is that in field of all the ESR lines together, resolved splittings included, from the couplings of all the cell's In, Ga and H, taken as those isotopes, over all directions, at a g of 2 and in a much greater field. It isn't one line's width, and where one nucleus gives most of it, ESR may see separate lines. In, Ga and Zn count as bonded to O within 2.65, 2.35 and 2.5 Å, and to H within 2.45, 2.2 and 2.25, and H to O within 1.3.", "film's_making": "The film is modelled by 8 cubic, periodic and stoichiometric cells of 180 atoms, with no surface and no hydrogen of their own. A learned potential cooled each from a melt, at 10 K/ps from 1,900 to 700 K, at no pressure. r²SCAN relaxed the cells to zero pressure, though a cube keeps a shear stress of about 1 GPa, and aged them: it put a vacancy (neutral, and +2) or a proton at each O, or a hydride beside each metal atom, relaxed, undid that and relaxed again, and kept any form that was over 0.04 eV lower with no O–O or metal–metal bond. A wider search can still find lower ones. A sputtered or ALD film isn't made so, and its structure may differ.", "known_errors": "Such a form is almost never the stable one, and many sites have none. Of about 2,100, 99% lay over the mean of the two neighbouring charges in HSE06, and a neutral H atom by 1.7 to 3.2 eV. In eight small radicals in r²SCAN, each element's largest principal values were on average within 3% of those of PySCF with all electrons. In another, whose spin lies in a p orbital of O, r²SCAN's isotropic part there was 50% too large, and HSE06's 4%. At a Zn with spin in its d shell, the core's term that is left out can exceed the isotropic coupling. In six defects' cells in r²SCAN, four k-points moved the largest isotropic coupling by at most 3%, though in three the gap closed, so a larger cell, which wasn't tried, might not hold the electron so. LAK's and HSE06's values are at r²SCAN's structure, and would differ at their own. No second code has repeated a film.", "lab_check": "Against the largest principal values at ten nuclei, of interstitial Zn in ZnSe, H in CaF₂, muonium in MgO and the radicals ZnH, GaO and InO, HSE06's median miss was 5%, with eight within 30%, which passes our bars of 15% and three quarters. r²SCAN's was 5%, and LAK's 6%. But the only Ga and In among them, in GaO and InO, were 46 and 68% too small in HSE06, 30 and 44% in r²SCAN, and 10 and 12% in LAK. We found no measured coupling of a vacancy, or in a film.", "series": "Hyperfine couplings: oxygen vacancies in amorphous Ga₂O₃", "cell": {"name": "cell 8, site 83", "atoms_with_no_defect": "Ga72 O108", "side_Å": 12.96, "film's_density_g/cm³": 5.26}, "charge": "+1", "metals_about_the_vacant_site_in_the_perfect_film": "Ga3", "atoms_within_4_Å_of_the_defect_or_described_below,_by_their_numbers_in_this_cell,_xyz_in_Å": "the vacant site: 0.00 0.00 0.00; Ga 55: 0.77 0.19 -1.48; Ga 10: 0.84 0.90 1.57; O 159: -0.27 -0.58 2.12; Ga 59: -1.12 -1.74 0.95; O 100: -0.39 2.26 1.39; O 81: 0.18 -2.69 0.04; O 148: 2.09 -1.12 -1.38; O 142: -0.51 -0.52 -2.67; O 162: 2.58 0.74 0.86; O 146: -2.66 -0.90 0.38; O 173: 0.34 1.83 -2.23; Ga 23: 2.03 -2.39 -0.03; Ga 4: -2.09 2.80 0.69; Ga 19: -3.36 -0.38 -1.32; O 93: -2.77 1.15 -2.06; Ga 67: -1.26 1.33 -3.15; O 83: 1.84 0.67 3.26; O 161: 2.90 1.82 -1.81; O 129: 3.04 -2.05 1.43; Ga 62: -1.23 -2.14 -3.15; Ga 71: -1.03 -0.66 3.82; Ga 15: 2.71 -1.67 -3.03", "electrons": "one more than O²⁻, OH⁻, H⁻ and H₂ need", "spin's_spread": {"r²SCAN": 0.034, "LAK": 0.035, "HSE06": 0.031}, "atom_with_the_most_spin_in_its_sphere": {"r²SCAN": "Ga 55", "LAK": "Ga 55", "HSE06": "Ga 55"}, "nuclei,_which_are_any_H_and_the_atoms_with_the_most_spin_or_contact_density": [{"nucleus": "⁶⁹Ga of atom 55", "neighbours": "O at 1.85, 1.86 and 1.90 Å; nearest metal Ga at 2.87 Å", "from_the_defect_Å": 1.68, "in_the_perfect_film": "O at 1.82, 1.85, 1.85 and 1.87 Å; nearest metal Ga at 2.82 Å", "moved_from_there_Å": 0.18, "spin_in_s,_p_and_d": {"r²SCAN": "0.100 0.099 0.015", "LAK": "0.101 0.097 0.014", "HSE06": "0.102 0.101 0.017"}, "isotropic_coupling_MHz": {"r²SCAN": 1937, "LAK": 1966, "HSE06": 1956}, "principal_values_MHz": {"r²SCAN": [1869, 1876, 2067], "LAK": [1895, 1900, 2104], "HSE06": [1886, 1893, 2090]}}, {"nucleus": "¹⁷O of atom 173", "neighbours_(and_how_many_O_each_metal_has)": "Ga at 1.85 Å (3 O), Ga at 1.91 Å (5 O), Ga at 1.95 Å (5 O)", "from_the_defect_Å": 2.91, "in_the_perfect_film": "Ga at 1.85 Å (4 O), Ga at 1.90 Å (5 O), Ga at 1.94 Å (5 O)", "moved_from_there_Å": 0.15, "spin_in_s,_p_and_d": {"r²SCAN": "0.006 0.056 0.000", "LAK": "0.006 0.060 0.000", "HSE06": "0.006 0.054 0.000"}, "isotropic_coupling_MHz": {"r²SCAN": -51.8, "LAK": -53.5, "HSE06": -49.9}, "principal_values_MHz": {"r²SCAN": [-40.2, -40.4, -74.8], "LAK": [-42.1, -42.1, -76.5], "HSE06": [-38.6, -38.7, -72.4]}}, {"nucleus": "¹⁷O of atom 162", "neighbours_(and_how_many_O_each_metal_has)": "Ga at 1.87 Å (4 O), Ga at 1.89 Å (4 O), Ga at 2.14 Å (5 O)", "from_the_defect_Å": 2.82, "in_the_perfect_film": "Ga at 1.85 Å (4 O), Ga at 1.96 Å (5 O), Ga at 2.05 Å (5 O)", "moved_from_there_Å": 0.04, "spin_in_s,_p_and_d": {"r²SCAN": "0.008 0.055 0.000", "LAK": "0.008 0.057 0.000", "HSE06": "0.008 0.051 0.000"}, "isotropic_coupling_MHz": {"r²SCAN": -71.8, "LAK": -72.1, "HSE06": -69.4}, "principal_values_MHz": {"r²SCAN": [-60.2, -61.0, -94.2], "LAK": [-60.7, -61.6, -94.0], "HSE06": [-58.3, -58.9, -91.0]}}, {"nucleus": "⁶⁹Ga of atom 10", "neighbours": "O at 1.85, 1.89, 1.93 and 1.97 Å; nearest metal Ga at 2.87 Å", "from_the_defect_Å": 2.0, "in_the_perfect_film": "O at 1.87, 1.91, 1.95, 1.96 and 2.04 Å; nearest metal Ga at 2.87 Å", "moved_from_there_Å": 0.12, "spin_in_s,_p_and_d": {"r²SCAN": "0.014 0.016 0.010", "LAK": "0.011 0.013 0.010", "HSE06": "0.013 0.017 0.011"}, "isotropic_coupling_MHz": {"r²SCAN": 268, "LAK": 226, "HSE06": 238}, "principal_values_MHz": {"r²SCAN": [250, 253, 300], "LAK": [208, 210, 261], "HSE06": [220, 223, 271]}}, {"nucleus": "⁶⁹Ga of atom 71", "neighbours": "O at 1.83, 1.86, 1.87 and 1.87 Å; nearest metal Ga at 2.78 Å", "from_the_defect_Å": 4.01, "in_the_perfect_film": "O at 1.79, 1.83, 1.86 and 1.87 Å; nearest metal Ga at 2.74 Å", "moved_from_there_Å": 0.15, "spin_in_s,_p_and_d": {"r²SCAN": "0.005 0.004 0.000", "LAK": "0.005 0.004 0.000", "HSE06": "0.004 0.004 0.000"}, "isotropic_coupling_MHz": {"r²SCAN": 101, "LAK": 90, "HSE06": 86}, "principal_values_MHz": {"r²SCAN": [98, 98, 106], "LAK": [87, 88, 96], "HSE06": [83, 83, 91]}}, {"nucleus": "⁶⁹Ga of atom 15", "neighbours": "O at 1.81, 1.83, 1.85 and 1.86 Å; nearest metal Ga at 3.02 Å", "from_the_defect_Å": 4.39, "in_the_perfect_film": "O at 1.80, 1.83, 1.83 and 1.86 Å; nearest metal Ga at 3.00 Å", "moved_from_there_Å": 0.07, "spin_in_s,_p_and_d": {"r²SCAN": "0.003 0.003 0.001", "LAK": "0.003 0.003 0.001", "HSE06": "0.003 0.004 0.001"}, "isotropic_coupling_MHz": {"r²SCAN": 62.2, "LAK": 56.8, "HSE06": 55.6}, "principal_values_MHz": {"r²SCAN": [59.0, 59.9, 67.9], "LAK": [53.5, 54.3, 62.7], "HSE06": [52.4, 53.2, 61.1]}}], "ESR_pattern's_standard_deviation_mT": {"whole": {"r²SCAN": 78.4, "LAK": 79.3, "HSE06": 79.0}, "without_the_nucleus_that_adds_most": {"r²SCAN": 12.2, "LAK": 10.4, "HSE06": 10.7}}, "run_times": ["r²SCAN single point with spin, and hyperfine couplings, in VASP (179 atoms): 1,390 s on 16 vCPUs (Intel Xeon).", "LAK single point with spin, and hyperfine couplings, in VASP (179 atoms): 1,376 s on 16 vCPUs (Intel Xeon).", "HSE06 single point with spin, and hyperfine couplings, in VASP (179 atoms): 5,004 s on 32 vCPUs (AMD EPYC)."]}